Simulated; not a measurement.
{"formula": "Bi8Se7", "space_group": "P-3m1", "property": "Seebeck coefficient against doping and temperature", "of": {"carriers": "electrons"}, "method": {"name": "Boltzmann equation at a constant relaxation time, on r²SCAN's bands with spin–orbit coupling and without rVV10", "program": "The DFT code and BoltzTraP2 26.3.1", "known_error": "In our tests on six undoped semimetals at 300 K, it had the wrong sign in four, and missed the measured coefficients by 9 to 177 μV/K. In later tests with the DFT code on ScAs and WSi₂, whose bands overlap by over 1 eV, it had the right signs, and missed their small coefficients by up to 7 μV/K. Our only test on a doped crystal whose bands overlap by over 0.1 eV in r²SCAN was Cu₃SbSe₄, which is really a semiconductor, and there it missed measured coefficients by up to 340 μV/K."}, "notes": ["BoltzTraP2 interpolated the bands from 31 k-points that symmetry leaves distinct, and misses further points near the edges by about 24 meV.", "Each mass is that of one parabolic band with as many electrons and the same conductivity or Seebeck coefficient. Those are of the electrons alone, and count the undoped crystal's own among them.", "While one sign of carrier conducts, the coefficient depends on how the relaxation time changes with energy, and not on its length. The second set of values has scattering in proportion to the density of states, which in doped crystals missed measurements by more, nearly always falling short, and sometimes had the wrong sign. Among undoped semimetals it had the measured sign in CoSi, NbP, NbAs, TaAs and ScAs, but on r²SCAN's bands not in Fe₂VAl.", "Doping only moves the Fermi level in the static crystal's bands, which is crude at 10²¹ per cm³. Phonon drag and polarons are left out, and whether the crystal can be so doped or so heated isn't calculated."], "caution": "Some of these results are doubtful; see the notes after them.", "structure": {"cell": {"a": 4.237, "c": 87.811}, "sites": [["Bi", "2c", 0, 0, 0.0685], ["Bi", "2c", 0, 0, 0.1356], ["Bi", "2c", 0, 0, 0.3333], ["Bi", "2c", 0, 0, 0.4004], ["Bi", "2d", "1/3", "2/3", 0.0213], ["Bi", "2d", "1/3", "2/3", 0.0883], ["Bi", "2d", "1/3", "2/3", 0.2861], ["Bi", "2d", "1/3", "2/3", 0.3532], ["Bi", "2d", "1/3", "2/3", 0.4901], ["Bi", "2d", "1/3", "2/3", 0.5571], ["Bi", "2d", "1/3", "2/3", 0.7567], ["Bi", "2d", "1/3", "2/3", 0.8216], ["Se", "1a", 0, 0, 0], ["Se", "2c", 0, 0, 0.1954], ["Se", "2c", 0, 0, 0.265], ["Se", "2c", 0, 0, 0.4603], ["Se", "2d", "1/3", "2/3", 0.1567], ["Se", "2d", "1/3", "2/3", 0.2263], ["Se", "2d", "1/3", "2/3", 0.4217], ["Se", "2d", "1/3", "2/3", 0.6169], ["Se", "2d", "1/3", "2/3", 0.6964], ["Se", "2d", "1/3", "2/3", 0.8819], ["Se", "2d", "1/3", "2/3", 0.9614]], "relaxed_in": "r²SCAN+rVV10", "starting_structure": "a calculated one from the Materials Project"}, "values": {"seebeck_coefficient_microvolt_per_K": null}, "ground_state": {"method": "r²SCAN+rVV10", "program": "dft", "energy_above_hull_meV_per_atom": 6, "magnetic_order": "none"}, "notes_on_the_results": {"notes": ["The interpolation misses further points near the edges by about 24 meV, which is more than our check allows. So the figures are only a guide, and aren't counted as this crystal's values.", "The undoped crystal's own electrons and holes change the coefficient by 10 μV/K or more up to 10²⁰ per cm³ at 300 K, up to 10²¹ at 600 K and up to 10²¹ at 900 K, and the second set's often at heavier doping and lower temperature too. Those values hang on the overlap, and on giving electrons and holes the same relaxation time. r²SCAN can close a real gap.", "The bands have an overlap of 0.48 eV, against an overlap of 0.12 eV without spin–orbit coupling. A narrow gap or an overlap can change much with the method, and these results with it.", "Within 0.3 eV of their bottom, the conduction bands have minima at a point near k = (0.06, 0.05, 0.5) (6 valleys, shared by 2 bands), at a point near k = (0.33, 0, 0) (6 valleys, 0.09 eV higher), at a point near k = (0.28, 0, 0.5) (6 valleys, 0.16 eV higher) and at a point near k = (0.19, 0, 0.5) (6 valleys, 0.25 eV higher). Here k is in the reciprocal axes of the conventional cell. Valleys with a barrier of under 15 meV between them count as one.", "If the real crystal has a gap, even HSE06 may leave it too narrow or closed, since the structure was relaxed without one, which can move the bonds that set it.", "The undoped values hang on the overlap, and the coefficient above all on the assumption that electrons and holes have the same relaxation time.", "The values without an axis are for grains of all orientations side by side. It can conduct under 5% as well along c as it does at best, so the coefficient there is of little use, and a few carriers of the other sign can set it.", "The highest power factor is sought among the dopings of 10¹⁷ to 10²¹ per cm³ that give the coefficient the carriers' own sign, and leave the Fermi level within 0.5 eV of the overlap. At 300, 600 and 900 K its coefficient is under 100 μV/K in size, so the carriers' own conduction of heat would leave a poor thermoelectric.", "The remaining notes are on the crystal's structure and ground state.", "The ground state's bands, in r²SCAN+rVV10, touch or overlap only slightly, and that functional can close a real gap."]}, "run_times": {"this_property": ["r²SCAN single point (45 atoms, 27 k-points): 17 s on 16 vCPUs (Intel Xeon 6975P-C).", "r²SCAN single point (45 atoms, 144 k-points): 84 s on 16 vCPUs (Intel Xeon).", "r²SCAN single point with band energies, 3 runs (45 atoms, 81 k-points): from 1.7 min (bands at 23 k-points) to 2.2 min (bands at 21 k-points) on 16 vCPUs (Intel Xeon), summing to 5.8 min.", "r²SCAN+SOC single point with band energies, 2 runs (45 atoms, 100 k-points): 2.5 min (bands at 12 k-points) and 11 min (bands at 43 k-points) on 16 vCPUs.", "BoltzTraP2, band interpolation and Boltzmann transport (45 atoms, 41 bands, 31 irreducible k-points): 4 s on 4 vCPUs (AMD EPYC).", "BoltzTraP2, band interpolation and search for valleys (45 atoms, 41 bands, 31 irreducible k-points): 2 s on 4 vCPUs (AMD EPYC).", "Together these used 5.7 vCPU-hours."]}}